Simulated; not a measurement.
{"formula": "Ca3Pm2UAs6", "space_group": "C2/m", "property": "refractive index and optical absorption", "method": {"name": "r²SCAN+rVV10 by independent particles, moved to HSE06's gap, without excitons, local fields, phonons or spin–orbit coupling", "program": "our DFT code", "known_error": "We have no test with 4f electrons held in the core, and in our tests on 54 other crystals with direct gaps over 1.2 eV, it missed the refractive index measured below the gap by 3% on average."}, "notes": ["Coordinates of k are in the reciprocal axes of the conventional cell.", "The remaining notes are on the crystal's structure and ground state.", "Pm is calculated as trivalent, with its 4f electrons held in the core, so their moment and levels are left out. Its PAW file is pslibrary's, regenerated with an added f projector that was set by agreement with VASP.", "With spin–orbit coupling a gap in r²SCAN+rVV10 is usually too narrow, so it needn't be nearer the real one than the gap without.", "The ground state's values with spin–orbit coupling are our DFT code's without it, plus the changes that VASP finds in r²SCAN, since our DFT code can't add it with our PAW files that hold 4f electrons in the core."], "caution": "Some of these results are doubtful; see the notes after them.", "structure": {"cell": {"a": 7.254, "b": 12.553, "c": 7.236, "beta": 109.58}, "sites": [["Ca", "2a", 0, 0, 0], ["Ca", "4g", 0, 0.329, 0], ["Pm", "4h", 0, 0.166, 0.5], ["U", "2d", 0, 0.5, 0.5], ["As", "4i", 0.2662, 0, 0.7336], ["As", "8j", 0.2354, 0.3428, 0.7357]], "relaxed_in": "r²SCAN+rVV10", "starting_structure": "a calculated one from the Alexandria database"}, "values": {"refractive_index_at_long_wavelengths": 3.57, "electronic_permittivity": 12.7, "refractive_index_at_589_nm": 4.49, "refractive_index_at_589_nm_by_polarisation": {"nearly perpendicular to the ab plane": 3.38, "at 3° from a": 4.92, "along b": 5.0}, "birefringence_at_long_wavelengths": 0.237, "birefringence_at_589_nm": 1.626, "abbe_number": null, "onset_of_direct_absorption_at_1_per_μm_eV": 1.17, "onset_above_band_gap_eV": 0.04, "onset_of_direct_absorption_at_10_per_μm_eV": 1.55, "direct_absorption_at_589_nm_per_μm": 42, "efficiency_of_an_ideal_solar_cell_0.5_μm_thick_by_direct_absorption_percent": 31.5}, "ground_state": {"method": "r²SCAN+rVV10", "program": "our DFT code", "energy_above_hull_meV_per_atom": 40, "magnetic_order_without_4f_moments": "none"}, "notes_on_the_results": {"notes": ["Every transition is moved up by 0.53 eV, which makes the least direct gap 1.14 eV, as in HSE06. That is also its band gap, to within 0.02 eV.", "The transition across r²SCAN+rVV10's least direct gap, at the zone-boundary point k = (0, 1, 0.5), is weak: its Kane energy 2|p|²/m is 0.07 eV, as a mean over polarisations. The first transition at that point whose mean Kane energy is 1 eV or more lies 2.25 eV higher.", "Some polarisation reaches 1 per μm at 1.16 eV, and at 1.29 eV all of them do, a spread of 0.13 eV. The first polarisation lies at 38° from a and the last at 17° from c, 88° apart.", "Up to 8 eV, the mean ε₂, smoothed by 0.1 eV, has peaks of 19 at 2.2 eV and 10 at 6.2 eV.", "Light of 589 nm lies above the direct gap, so the index there is the real part of a complex one, which we haven't tested and which can change fast with the wavelength. The mean index doesn't rise from 656 nm to 486, where it is 4.61 and 2.88, so it has no Abbe number.", "Sunlight (AM1.5G) offers 43.4 mA/cm² above the band gap of 1.13 eV, of which a film 500 nm thick on a mirror, with no reflection at its front, absorbs 40.9. With only the radiative loss of a perfect absorber with that gap, a film's efficiency would be 31.5%.", "With an empty 5f shell, the real absorption can begin far under HSE06's gap. UO₃'s begins about 1 eV under it (Wei et al., Chem. Sci. 16, 6744, 2025), and uranyl salts absorb from 2.5 eV (Skrodzki et al., Sci. Rep. 8, 11629, 2018), though our HSE06 gives UO₂F₂ a gap of 5.0 eV. If p, d or f levels of uranium form a band edge, spin–orbit coupling mixes them, which can brighten a weak or forbidden transition, though not one that parity forbids, and can shrink the spread between polarisations. The 4f electrons of Pm are held in the core, so every transition from or to them is missing, and the real crystal can absorb light below these onsets. r²SCAN+rVV10 misplaces the f levels of uranium, so the transitions from or to them are unreliable.", "Spin–orbit coupling, which is left out, narrows the least direct gap by an estimated 0.10 eV, and may move the onsets by as much.", "The onsets share the error of HSE06's gap. We have no test on a narrow gap among heavy atoms with 4f electrons in the core, and in our tests on 56 compounds of Tl, Pb or Bi, HSE06 without spin–orbit coupling missed the measured gap by 0.5 eV on average, and was usually too wide.", "The remaining notes are on the crystal's structure and ground state.", "The ground state's band edges weren't searched for again with spin–orbit coupling, so its gap with that may be too wide.", "At its size, the gap in r²SCAN+rVV10 is typically 20 to 40% too narrow, by our tests, and can be under half the real one."]}, "run_times": {"this_property": ["Our DFT code, HSE06 single point with band energies (12 atoms, 60 k-points, bands at 5 k-points): 4.9 min on 16 vCPUs (Intel Xeon).", "Our DFT code, r²SCAN+rVV10 single point with independent-particle optics (12 atoms, 5×5×5 k-mesh, 172 bands, k·p interpolation between the k-points): 65 s on 16 vCPUs (Intel Xeon).", "Our DFT code, r²SCAN+rVV10 single point with independent-particle optics (12 atoms, 5×5×5 k-mesh, 1 k-point for the optics, 56 empty bands): 39 s on 16 vCPUs (Intel Xeon).", "Together these used 1.8 vCPU-hours."]}}